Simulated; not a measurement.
{"formula": "Sn2P2Se6", "space_group": "Pc", "property": "piezoelectric response", "method": {"name": "r²SCAN+rVV10, from the Berry phases and stresses of strained cells, the Born charges and the vibrations at Γ, at 0 K, with the response to a field in r²SCAN", "program": "dft", "known_error": "In our tests of r²SCAN on three crystals like wurtzite, d₃₃ was 2 to 20% from the measured one, and a soft crystal's coefficients, or those whose electrons' and atoms' parts largely cancel, can be much further off."}, "notes": ["The coefficients are the independent ones of one domain, in Voigt's notation, with x along a and y in the plane of a and b. e is for a held strain, and d for a free crystal. Both change sign in the inverted crystal.", "The values leave out spin–orbit coupling.", "The remaining notes are on the crystal's structure and ground state.", "The gap in r²SCAN+rVV10 is typically 20 to 30% too narrow, by our tests."], "values": {"largest_longitudinal_e_C_per_m2": 1.32, "largest_longitudinal_d_pC_per_N": 54.0, "largest_shear_d_pC_per_N": 45.7, "size_of_hydrostatic_d_pC_per_N": 50.2, "largest_longitudinal_g_mV_m_per_N": 224, "largest_thickness_coupling_k2_percent": 27.0, "largest_shear_thickness_coupling_k2_percent": 7.1, "largest_clamped_film_e31f_C_per_m2": 0.57, "largest_harvesting_figure_GPa": 1.0, "e_C_per_m2": {"e11": -0.58, "e12": -0.62, "e13": -0.31, "e15": 0.51, "e24": 0.37, "e26": -0.22, "e31": 0.44, "e32": 0.57, "e33": 1.27, "e35": 0.03}, "d_pC_per_N": {"d11": -6.0, "d12": -12.5, "d13": -7.5, "d15": 34.1, "d24": 18.5, "d26": -12.8, "d31": -2.1, "d32": -6.4, "d33": 51.5, "d35": -14.4}, "elastic_constants_GPa": {"C11": 45.6, "C12": 16.5, "C13": 12.3, "C22": 35.4, "C23": 16.6, "C33": 28.7, "C44": 19.1, "C55": 16.5, "C66": 15.3, "C15": -0.4, "C25": 1.2, "C35": 5.3, "C46": -1.2}}, "structure": {"cell": {"a": 6.867, "b": 7.735, "c": 11.946, "beta": 124.34}, "sites": [["Sn", "2a", 0, 0.119, 0], ["Sn", "2a", 0.4584, 0.3644, 0.5079], ["P", "2a", 0.0752, 0.3597, 0.6459], ["P", "2a", 0.3231, 0.1463, 0.7748], ["Se", "2a", 0.094, 0.0602, 0.2617], ["Se", "2a", 0.3137, 0.4429, 0.1558], ["Se", "2a", 0.481, 0.0552, 0.6674], ["Se", "2a", 0.5696, 0.2519, 0.9772], ["Se", "2a", 0.8276, 0.2421, 0.4472], ["Se", "2a", 0.9042, 0.4529, 0.7437]], "relaxed_in": "r²SCAN+rVV10", "starting_structure": "a calculated one from the Materials Project"}, "ground_state": {"method": "r²SCAN+rVV10", "program": "dft", "energy_above_hull_meV_per_atom": 10, "magnetic_order": "none"}, "notes_on_the_results": {"notes": ["The longitudinal e is largest in size along (x, y, z) = (−0.37, 0.00, 0.93), at +1.32 C/m². Of that, −0.19 comes from the electrons with the atoms held, and +1.51 from the atoms' shifts.", "A plate's most nearly longitudinal thickness vibration has a coupling k² of up to 27.0%, with the plate's normal along (x, y, z) = (−0.22, 0.00, 0.97). Along it, the static permittivity with the cell held is 20.2, and the stiffness against stretching is 26 GPa. A shear thickness vibration's k² is up to 7.1%, with the normal along (x, y, z) = (0.11, 0.46, 0.88). Its motion is along (x, y, z) = (0.44, 0.67, −0.59), with an e of 0.37 C/m² in size and a stiffness at zero field of 9.0 GPa. The static permittivity along that normal is 21.9.", "In a film that its substrate holds in the plane, the transverse coefficient e₃₁,f, which is the charge on its faces for a stretch in the plane, is up to 0.57 C/m² in size, with the film's normal along (x, y, z) = (−0.78, 0.41, 0.48). With that normal, e₃₁,f is +0.57 C/m² for a stretch along (x, y, z) = (0.14, −0.63, 0.76), against +0.20 for one across that. Of the +0.57, 0.00 comes from the electrons with the atoms held, and +0.57 from the atoms' shifts. The harvesting figure e₃₁,f²/ε is up to 1.0 GPa, with the normal along (x, y, z) = (−0.69, 0.49, 0.53), where e₃₁,f is 0.56 C/m² in size and the film's relative permittivity is 34.2.", "In size, the largest longitudinal d is 54.0 pC/N, along (x, y, z) = (−0.22, 0.00, 0.98). The largest voltage coefficient g of a plate with electrodes on its faces, which is d over the free crystal's permittivity, both along its normal, is 224 mV m/N, along (x, y, z) = (−0.10, 0.00, 0.99). The largest shear coefficient of any cut is 45.7 pC/N in size, with the field along (x, y, z) = (0.25, 0.58, 0.77), and the shear in a plane that contains the field. The hydrostatic coefficient, which is the polarisation that an equal pressure on all sides gives, is 50.2 pC/N in size."]}, "run_times": {"this_property": ["r²SCAN+rVV10 finite-difference Γ-point phonons with their ground state (20 atoms, 36 k-points): 9.1 min on 16 vCPUs (AMD EPYC).", "r²SCAN DFPT permittivity and Born charges with their ground state (20 atoms, 36 k-points, further k-points of its own for the field's response): 2.3 min on 16 vCPUs (Intel Xeon).", "r²SCAN+rVV10 single point with Berry-phase polarisation, 4 runs (20 atoms, 100 k-points): 28 to 61 s each on 16 vCPUs (AMD EPYC), summing to 2.7 min.", "r²SCAN+rVV10 single point with Berry-phase polarisation, 4 runs (20 atoms, 100 k-points): 64 s to 2.1 min each on 4 vCPUs, summing to 5.7 min.", "r²SCAN+rVV10 single point with Berry-phase polarisation (20 atoms, 100 k-points): 4 s on one H100 GPU.", "Together these used 4.2 vCPU-hours and 4 s of an H100."]}}